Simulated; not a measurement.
{"material": "amorphous C₆₅B₂₈H₇ at 3.063 g/cm³", "nominal_atomic_percent": {"B": 28.0, "C": 65.0, "H": 7.0}, "how_its_cells_were_made": "Learned potentials (NEPs) cooled 6 melts of about 105 atoms (starting temperature 4000 K) at 8.8 to 140 K/ps, at the stated density. Of several coolings of each, the amorphous one of lowest energy was annealed by the learned potential PET-MAD. The amorphous ones were 6 from NEP89. VASP, in r²SCAN+rVV10 without spin, then relaxed each glass's atoms at 0 K. Springs hindered gas molecules from forming while it was hot. The density is an input. So fast a quench leaves far more dangling bonds than a real film has, and the composition may really crystallise or unmix.", "cell": "Number 3 of 6. One cell's values scatter about the glass's.", "atoms_in_the_cell": {"B": 30, "C": 70, "H": 8}, "structure": {"method": "A learned potential's quench, last relaxed in r²SCAN+rVV10 by our DFT code.", "cubic_cell_side_angstrom": 8.6, "positions_angstrom": {"B": [[2.7, 8.33, 1.19], [1.94, 6.99, 4.04], [8.22, 0.7, 1.22], [6.85, 8.12, 1.21], [8.26, 6.96, 4.37], [6.17, 3.38, 1.15], [2.6, 5.98, 1.62], [8.42, 5.14, 2.88], [3.5, 7.96, 6.56], [0.89, 8.05, 6.19], [6.17, 3.94, 6.05], [4.45, 0.88, 7.42], [1.42, 4.56, 3.46], [7.98, 3.17, 0.71], [3.41, 8.12, 8.23], [7.78, 5.75, 7.24], [6.46, 7.42, 4.71], [7.79, 8.5, 3.6], [5.68, 6.3, 0.48], [3.74, 6.44, 4.16], [4.34, 1.19, 1.72], [5.94, 0.92, 1.29], [3.9, 7.01, 0.91], [4.28, 6.39, 7.88], [1.0, 8.07, 1.12], [5.45, 4.54, 2.38], [0.47, 5.31, 1.42], [3.31, 4.56, 3.38], [5.43, 8.43, 2.38], [8.18, 6.71, 1.2]], "C": [[6.65, 4.71, 7.41], [2.97, 5.52, 7.69], [1.06, 1.55, 8.1], [1.23, 6.47, 0.78], [8.53, 2.6, 3.02], [3.0, 4.3, 1.23], [4.94, 1.53, 0.18], [8.45, 1.37, 4.04], [6.08, 0.03, 3.77], [4.6, 3.95, 7.93], [6.49, 2.14, 1.99], [5.79, 0.44, 6.47], [2.08, 2.06, 3.65], [5.81, 2.43, 3.28], [4.06, 3.85, 2.22], [7.43, 1.67, 5.09], [3.05, 0.22, 5.36], [2.49, 5.83, 3.19], [5.86, 4.7, 4.62], [5.18, 7.01, 1.87], [8.25, 4.02, 4.99], [6.86, 3.29, 8.13], [3.46, 3.69, 4.6], [2.11, 7.55, 7.33], [0.86, 6.85, 5.18], [1.11, 4.35, 4.99], [7.4, 3.03, 5.7], [8.18, 8.44, 7.1], [6.19, 1.48, 4.32], [6.04, 7.54, 6.28], [7.79, 3.86, 3.53], [0.39, 2.58, 7.25], [3.93, 2.13, 6.47], [2.06, 2.28, 0.32], [4.77, 3.41, 6.54], [4.64, 6.86, 6.41], [1.4, 3.05, 2.81], [7.97, 2.1, 1.77], [3.11, 7.91, 4.17], [3.26, 4.26, 8.39], [0.59, 4.01, 0.65], [5.26, 0.96, 5.19], [1.48, 1.77, 6.62], [1.68, 6.25, 7.97], [6.27, 3.82, 3.52], [5.44, 6.0, 2.8], [3.92, 1.39, 5.13], [1.62, 0.68, 5.61], [7.25, 7.22, 7.24], [6.99, 7.01, 0.13], [1.75, 3.31, 1.38], [0.2, 0.39, 8.43], [5.44, 5.17, 8.12], [3.49, 2.29, 4.02], [4.61, 4.42, 5.3], [7.58, 2.41, 7.06], [5.41, 2.92, 8.56], [4.34, 2.39, 2.78], [7.26, 0.99, 6.54], [2.32, 3.33, 7.89], [4.0, 5.78, 5.56], [1.29, 5.57, 5.82], [2.57, 2.72, 6.61], [2.74, 5.28, 6.2], [0.68, 5.36, 7.19], [2.43, 3.84, 5.62], [1.24, 1.33, 4.39], [8.19, 8.02, 2.15], [0.94, 3.94, 7.77], [5.92, 6.1, 4.09]], "H": [[6.46, 4.55, 1.41], [7.92, 6.11, 3.47], [3.43, 8.37, 3.25], [2.96, 1.73, 0.48], [3.13, 0.66, 1.95], [7.87, 5.0, 5.28], [1.65, 8.4, 7.81], [5.9, 0.86, 8.57]]}}, "density": {"method": "It's an input.", "g_per_cm3": 3.06}, "pressure": {"method": "The static pressure at that density, in r²SCAN+rVV10 by our DFT code.", "known_error": "It was within 1.5 GPa of VASP's in 19 films. It depends on the quench, and isn't a prediction of a deposited film's stress.", "caution": "Some of these results are doubtful; see the notes after them.", "gpa": 30.7, "notes_on_the_results": {"caution": ["At this density the quenched network is strongly compressed, so the values below aren't those of a film that is free of stress."]}}, "thermal_conductivity": {"method": "Calculated by the harmonic theory of Allen and Feldman, in r²SCAN+rVV10 without spin, by our plane-wave PAW DFT code. That relaxed the cell's atoms again at its volume, to 0.003 eV/Å, and found its force constants by perturbation theory, at 500 eV and the k-point (¼, ¼, ¼). They were interpolated to 4×4×4 wavevectors. The long-ranged forces of the Born charges are left out in this cell, and the levels there are smeared by 0.05 eV. A mode's diffusivity sums its couplings to the others by the heat flux, and we gave that sum's delta function a Gaussian's standard deviation of 2.7 meV, which is four spacings of the lower half of the modes. The modes have Bose–Einstein statistics, and the structure is frozen at every temperature. Anharmonicity, the long free paths of sound waves, any electrons' heat and a film's interfaces are left out.", "known_error": "It failed its check, and can read far too low. For 17 films of silicon nitride, silicon and carbon at room temperature, it gave a median 0.7 of the measured value, and 0.4 to 1.0 for eight in ten. It told them apart no better than one constant does. Hydrogenated silicon came out at a third of the measured value, and a bulk diamond-like carbon at under a tenth. Three carbon films read 0.8 to 1.5 at room temperature, and 0.4 to 0.9 at 100 K.", "cautions": ["Some of these results are doubtful; see the notes after them."], "at_300_k_w_per_m_k": 2.01, "along_x_y_and_z_at_300_k_w_per_m_k": [2.03, 2.08, 1.93], "by_temperature_w_per_m_k": {"100 K": 0.422, "150 K": 0.833, "200 K": 1.27, "250 K": 1.67, "300 K": 2.01, "400 K": 2.54, "500 K": 2.89, "600 K": 3.12}, "notes_on_the_results": {"cautions": ["In this cell, halving or doubling the Gaussian changes the value at 100 K by 33%.", "Its response to a field was very uneven, or off by over 10% by the program's estimate, so it was run again without the field."]}}, "run_times": ["r²SCAN+rVV10 relaxation, perturbation theory with a field and Allen–Feldman sums in our DFT code (108 atoms): 351 s on 16 vCPUs (AMD EPYC).", "r²SCAN+rVV10 relaxation, perturbation theory and Allen–Feldman sums in our DFT code (108 atoms): 404 s on 16 vCPUs (AMD EPYC)."]}